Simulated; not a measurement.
{"property": "capture of carriers at a defect's level", "host": "monoclinic HfO₂", "formula": "HfO2", "space_group": "P2_1/c", "defect": "Ca on a site of Hf next to In on a site of Hf", "symbol": "Ca_Hf–In_Hf", "level": "(0/-1)", "series": ["Capture at the levels of Ca_Hf–In_Hf in monoclinic HfO₂", "Capture at the (0/-1) level of Ca_Hf in monoclinic HfO₂, alone and with a neighbouring defect", "Capture at the (0/-1) level of In_Hf in monoclinic HfO₂, alone and with a neighbouring defect"], "method": "Every value is calculated by DFT, and not measured, in our plane-wave PAW DFT code. Each is under its method's name: the screened hybrid HSE06; DD-r²SCAN, which is r²SCAN with a share of 1/ε∞ = 0.22 of unscreened exact exchange; the middle-range hybrid HISS; or plain r²SCAN, whose gap is too narrow. The cell has 144 sites, on r²SCAN's lattice, with one mean-value k-point and smooth cutoffs centred on 510 eV (HSE06 and HISS) and 540 eV (DD-r²SCAN and r²SCAN). Each charge's start came from a search of many sites, shapes and spins in r²SCAN and HSE06, on an earlier build. HSE06 relaxed those starts. To find two states that a downhill path joins, one charge's structure is then given the other charge and relaxed. Each method relaxed both states at those spins, and followed each along the line through the minima, with closed shells kept unpolarised. Lower electronic states were searched for at both minima's structures, and not at the other points. The points take a looser SCF tolerance than the default, which moved a test's energy by under 0.2 meV. Where the carrier leaves its orbital on the defect, the difference of the two curves is extended as a straight line. Levels have Kumagai and Oba's correction (Phys. Rev. B 89, 195205), and count from that method's own band edges. The ions beyond the cell are added, as a second vibration that a point charge displaces, to the relaxation energies, Huang–Rhys factors, light, barriers and cross-sections. Cross-sections follow Alkauskas, Yan and Van de Walle (Phys. Rev. B 90, 075202), on each method's anharmonic curves. All take HSE06's electron–phonon coupling with the bands within 26 meV of the edge, uncorrected for the cell's charge, and a point charge's Sommerfeld factor at HSE06's harmonic mean mass. That analysis is by our own code. There is no spin–orbit coupling, dispersion term, vibrational entropy or narrowing of the gap by vibrations.", "lab_check": {"result": "This kind missed most of the marks that were set before it was compared with measurements. Only its levels passed. The figures are HSE06's, mostly for Si, Ge and GaN, and no gate oxide or silicon nitride was checked.", "levels": "Passed in HSE06 and DD-r²SCAN, and missed in the other two. 55 of 57 were found, and missed by 0.13 eV on average (10% of the gap), and by up to 0.67. DD-r²SCAN's missed by 0.13, HISS's by 0.18 and r²SCAN's by 0.28. Differences within a host missed by 0.14 eV, which is 90% of their mean size, though those over 0.2 eV had the right sign in 93% of pairs. The only three in oxides (Ga₂O₃ and ZnO) were all about 0.4 eV too shallow (34 to 71% of their depth). HSE06's gaps of GaN and AlN are 8% too narrow, and the other hybrids' 5 to 16% too wide. Oxides' gaps may be further off.", "relaxation_energies": "Missed. 20 were too large by 0.17 eV on average (53% of the measured mean), as an offset and not a factor, and the other hybrids' were larger still. In GaN about 0.07 eV of that comes from how the measured ones are defined. Changes within a host were good to 28%, and those over 0.1 eV had the right sign in 96% of pairs. Ten phonon energies were 37% too low, largely as they leave out the ions beyond the cell.", "light": "Missed. All 16 energies were too low, by 0.45 eV on average (17%; DD-r²SCAN's missed by 12% and HISS's by 11%) and by up to 1.3 in ZnO, though changes over 0.2 eV within a host all had the right sign. Ten widths in GaN were within 11% on average, but their order was unreliable.", "cross_sections": "Missed badly. 30 of 44 got a value. The 16 that release under three times their relaxation energy were off by a median factor of 10, and by up to 10⁵. The other 14 were off by a median factor of about 6,000, and by up to 10¹⁰ or more, nearly all too low, as were all 7 at attractive centres.", "barriers": "Missed. The cross-sections' own had a value for only 11, which missed by 0.02 eV on average, or as much as their size. Of the 16 classical barriers on the curves, 8 were under 0.1 eV, and the rest were 0.12 to 2.3 eV. So a high barrier or a small cross-section here doesn't show that the real capture is slow."}, "known_error": "A random sample, of 69 levels of 25 defects, was repeated in HSE06 in a cell about twice as large, at one k-point. In gaps over 2 eV the levels moved by 0.3% of the gap on average, the relaxation energies by 1.5% of their mean and the barriers by 5% of theirs. In narrower gaps those were 1.3%, 7% and 27%, the last mostly in a few cases. Cross-sections typically moved under twofold, but at worst by over 10⁵ (in Ge). By the later, fuller set of those repeats, about one in nine distances between the minima, and one in seven Huang–Rhys factors, moved by 10% or more. Searching 26 crossings in all coordinates changed their barriers by about 20% of their mean, and lowered 5 by over 0.1 eV. In a small cell, VASP's HSE06 repeated 172 sums of the two relaxation energies to 0.3% of their mean in the wider gaps, and to 0.5% in the narrower. In one more it ended in another electronic state, and was 55% higher. A barrier that rests on an extended curve is rough. Searching 61 defects again, with three times the random moves, found a lower state at 7 of their 183 stable charges (4%).", "definitions": "Q is the mass-weighted distance along the straight line from the higher charge's minimum (x = 0) to the lower's (x = 1). A charge's relaxation energy is its energy at the other's structure above its own minimum. Its phonon energy is from the cell's curvature along Q about that minimum, and its Huang–Rhys factor counts the phonons in its relaxation. A barrier on the curves is the least classical energy at which the two states meet, with the carrier at its band's edge. Tunnelling or a crossing off the line can make a real activation energy far lower, and a repulsive centre's field adds to it. Marcus's is (released − λ)²/4λ, for the mean relaxation energy λ, where the two are within twofold. A capture is inverted if it releases more than the final charge's relaxation energy. Light's energies are vertical ones, between the level and that band's edge. They're given where they lie in the gap and both charges keep the carrier on the defect, and don't show that it glows. A width is at half height, for a Gaussian. It takes one vibration along the line for all those in the cell, and so is narrower than they would give wherever soft and stiff ones both take part. A cross-section is for direct capture by many phonons alone, into one final structure, and is the coefficient over √(3kT/m), with the density-of-states mass. It leaves out capture through excited or hydrogen-like states, other vibrations, Auger capture and light, so a real one can be far larger. The carrier is taken to be in its band, though many oxides trap holes by themselves. A host's atom between the sites, with an empty site beside it, has sometimes just swung aside by about 1 Å, with its bonds whole. A small v is a vacancy.", "notes_with_values_in_HSE06_unless_they_name_another_method": ["In this host HSE06 traps a hole with no defect, about 0.11 eV from its band's edge. So a defect binds one only by as much as its level is deeper than that."], "band_gap_eV": {"HSE06": 5.72, "DD-r²SCAN": 6.58, "HISS": 6.58, "r²SCAN": 4.59}, "level_above_valence_band_eV": {"HSE06": 0.93, "DD-r²SCAN": 1.3, "HISS": 1.35, "r²SCAN": 0.28}, "distance_between_the_minima_u½Å": {"HSE06": 3.68, "DD-r²SCAN": 3.73, "HISS": 3.47, "r²SCAN": 3.58}, "longest_move_of_an_atom_Å": {"HSE06": 0.28, "DD-r²SCAN": 0.28, "HISS": 0.21, "r²SCAN": 0.34}, "part_of_each_relaxation_energy_from_ions_beyond_the_cell_eV": 0.28, "states": [{"charge": 0, "net_spin_μB": 1, "structure_in_HSE06": "One O lies between the sites, with 1 O at 1.32 Å, 2 Hf at 2.29 to 2.89 Å and 1 Ca at 2.33 Å. One Ca lies on a 7-fold site of Hf, with 7 O at 2.15 to 2.46 Å.", "relaxation_is_a_rough_one_from_an_extended_curve_in": "HSE06, DD-r²SCAN, HISS and r²SCAN", "relaxation_energy_eV": {"HSE06": 1.19, "DD-r²SCAN": 1.3, "HISS": 1.48, "r²SCAN": 0.95}, "phonon_energy_meV": {"HSE06": 26, "DD-r²SCAN": 26, "HISS": 31, "r²SCAN": 20}, "Huang_Rhys_factor": {"HSE06": 39.0, "DD-r²SCAN": 42.0, "HISS": 43.0, "r²SCAN": 36.0}}, {"charge": -1, "net_spin_μB": 0, "structure_in_HSE06": "One O lies between the sites, with 1 O at 1.45 Å, 2 Hf at 2.23 to 2.61 Å and 1 Ca at 2.27 Å. One Ca lies on a 7-fold site of Hf, with 7 O at 2.20 to 2.37 Å. One In lies on a 7-fold site of Hf, with 6 O at 2.08 to 2.30 Å.", "relaxation_energy_eV": {"HSE06": 1.45, "DD-r²SCAN": 1.52, "HISS": 1.61, "r²SCAN": 1.1}, "phonon_energy_meV": {"HSE06": 27, "DD-r²SCAN": 27, "HISS": 30, "r²SCAN": 24}, "Huang_Rhys_factor": {"HSE06": 47.0, "DD-r²SCAN": 49.0, "HISS": 48.0, "r²SCAN": 37.0}}], "electron_capture": {"reaction": "Ca_Hf–In_Hf(0) + e⁻ → Ca_Hf–In_Hf(-1)", "centre": "neutral", "energy_released_eV": {"HSE06": 4.79, "DD-r²SCAN": 5.28, "HISS": 5.22, "r²SCAN": 4.3}, "barrier_rests_on_an_extended_curve_in": "r²SCAN", "barrier_on_the_curves_eV": {"DD-r²SCAN": "over 2.5", "r²SCAN": "over 2.5"}, "Marcus's_barrier_eV": {"HSE06": 2.28, "DD-r²SCAN": "over 2.5", "HISS": 2.18, "r²SCAN": "over 2.5"}, "emitted_light_eV": {"HSE06": 3.34, "DD-r²SCAN": 3.76, "HISS": 3.61, "r²SCAN": 3.21}, "its_width_at_0_K_eV": {"HSE06": 0.55, "DD-r²SCAN": 0.56, "HISS": 0.6, "r²SCAN": 0.48}, "doubts_on_the_cross_section": "In HSE06 the capture releases over three times its relaxation energy, where one vibration gives far too little, and other routes usually take over.", "direct_multiphonon_cross_section_at_300_K_cm²": {"HSE06": "under 1e-24", "DD-r²SCAN": "under 1e-24", "HISS": "under 1e-24", "r²SCAN": "under 1e-24"}, "in_HSE06": {"coupling_eV_per_u½Å": 0.0051, "coupling_taken_at": "Ca_Hf–In_Hf(0)", "Sommerfeld_factor_at_300_K": 1.0}}, "hole_capture": {"reaction": "Ca_Hf–In_Hf(-1) + h⁺ → Ca_Hf–In_Hf(0)", "centre": "attractive", "energy_released_eV": {"HSE06": 0.93, "DD-r²SCAN": 1.3, "HISS": 1.35, "r²SCAN": 0.28}, "barrier_rests_on_an_extended_curve_in": "HSE06, DD-r²SCAN, HISS and r²SCAN", "barrier_on_the_curves_eV": {"HSE06": 0.02, "DD-r²SCAN": 0.0, "HISS": 0.0}, "Marcus's_barrier_eV": {"HSE06": 0.03, "DD-r²SCAN": 0.0, "HISS": 0.01, "r²SCAN": 0.13}, "absorbed_light_that_frees_the_carrier_eV": {"HSE06": 2.38, "DD-r²SCAN": 2.82, "HISS": 2.97, "r²SCAN": 1.38}, "doubts_on_the_cross_section": "A value over 1.4e-14 cm² passes what s-wave scattering allows at 300 K, so it only shows that the capture is very fast.", "direct_multiphonon_cross_section_at_300_K_cm²": {"HSE06": 5.8e-13, "DD-r²SCAN": 1.1e-12, "HISS": 7.4e-13, "r²SCAN": 8.9e-15}, "its_range_among_the_hybrids_in_decades": 0.3, "in_HSE06": {"coupling_eV_per_u½Å": 0.038, "coupling_taken_at": "Ca_Hf–In_Hf(0)", "Sommerfeld_factor_at_300_K": 15.0, "coefficient_at_300_K_cm³_per_s": 3.8e-06, "cross_section_cm²": {"150 K": 1.2e-12, "450 K": 3.7e-13}, "its_activation_energy_near_300_K_eV": -0.03}}, "agreement_between_methods": {"the_level_lies": {"in the gap's lower half": "HSE06, DD-r²SCAN, HISS and r²SCAN"}, "the_lower_barrier_on_the_curves_is": {"the hole's": "HSE06, DD-r²SCAN, HISS and r²SCAN"}, "the_electron's_capture_is": {"inverted": "HSE06, DD-r²SCAN, HISS and r²SCAN"}, "the_hole's_capture_is": {"not inverted": "HSE06, HISS and r²SCAN", "inverted": "DD-r²SCAN"}, "range_of_λ_among_the_hybrids_as_percent_of_its_mean": 16}, "atoms_in_HSE06": {"orbital_that_takes_the_carrier": "By Löwdin's projections at x = 0.5 and one k-point, which can make like atoms differ, it has 37% on O1 (mostly p), 29% on O2 (mostly p) and 14% on O12 (mostly p), and 4% on the half of the atoms that is furthest from the defect.", "bonds_and_near_distances_that_change_most_Å_from_0_to_-1": ["Hf2–O1 2.891 → 2.611", "Hf3–O2 2.334 → 2.166", "Hf2–O2 2.284 → 2.151", "O2–Ca1 2.457 → 2.325", "O2–O1 1.317 → 1.445", "O13–Hf2 2.078 → 2.174"], "columns": "atom | place at x = 0, in Å from the defect's middle | move to x = 1, in Å | moments at x = 0 and 1, in μB | Bader charges likewise", "nearest_atoms": ["O1 | 0.48 0.41 1.17 | -0.05 0.02 0.14 | 0.43 0.00 | -0.42 -0.74", "Ca1 | -0.75 -1.51 0.69 | 0.06 0.06 0.02 | 0.02 0.00 | 1.58 1.58", "In1 | -0.26 0.92 -1.93 | -0.01 -0.01 0.00 | 0.00 0.00 | 2.01 2.00", "O2 | 0.46 -0.16 2.36 | -0.09 -0.23 0.14 | 0.36 0.00 | -0.50 -0.77", "O3 | 1.54 1.86 -1.39 | -0.02 -0.03 0.01 | 0.00 0.00 | -1.34 -1.34", "O4 | 0.93 -0.72 -2.50 | -0.01 -0.02 0.00 | 0.00 0.00 | -1.35 -1.35", "O5 | -0.93 2.35 -3.31 | 0.00 0.00 0.00 | 0.00 0.00 | -1.38 -1.38", "O6 | -1.42 -2.94 -0.77 | 0.02 0.02 0.01 | 0.00 0.00 | -1.40 -1.40", "O7 | -1.76 -0.22 -0.90 | -0.01 0.01 -0.01 | 0.00 0.00 | -1.39 -1.39", "O8 | 1.24 -2.37 1.11 | 0.03 -0.04 -0.04 | 0.01 0.00 | -1.36 -1.36", "O9 | -1.84 -2.97 2.02 | 0.01 0.01 0.00 | 0.00 0.00 | -1.40 -1.40", "Hf1 | 2.43 1.33 0.39 | -0.13 -0.03 0.07 | 0.00 0.00 | 2.74 2.75", "O10 | -1.32 2.44 -0.61 | 0.00 0.01 0.00 | 0.00 0.00 | -1.39 -1.39", "O11 | -1.40 -0.25 -3.56 | 0.01 0.00 -0.01 | 0.00 0.00 | -1.39 -1.39", "O12 | 1.10 2.77 1.07 | 0.04 0.13 -0.04 | 0.10 0.00 | -1.30 -1.35", "Hf2 | -1.23 0.93 3.44 | 0.10 -0.03 -0.09 | 0.00 0.00 | 2.76 2.77", "Hf3 | 1.99 -1.83 2.93 | -0.05 0.01 -0.01 | 0.01 0.00 | 2.73 2.75", "O13 | -2.18 2.37 4.60 | 0.03 0.00 -0.02 | 0.00 0.00 | -1.40 -1.41"]}, "curves_in_HSE06": {"columns": "x | Q in u½Å | the cell's energy in eV above its own minimum, of Ca_Hf–In_Hf(0) | of Ca_Hf–In_Hf(-1). Brackets mark a point that the curve leaves out, as one charge's electrons are changing their state there or before it, and a dash one that wasn't obtained.", "points": ["-1.58 | -5.81 | 2.579 | 6.673", "-1.14 | -4.19 | 1.386 | 4.851", "-0.74 | -2.72 | 0.596 | 3.345", "-0.36 | -1.34 | 0.146 | 2.120", "0.00 | 0.00 | 0.000 | 1.161", "0.25 | 0.92 | 0.066 | 0.658", "0.50 | 1.84 | 0.257 | 0.294", "0.75 | 2.76 | 0.537 | 0.074", "1.00 | 3.68 | (0.773) | 0.000", "1.35 | 4.96 | (0.940) | 0.139", "1.72 | 6.33 | (1.373) | 0.595", "2.11 | 7.77 | – | 1.390", "2.53 | 9.32 | – | 2.579"]}, "host_crystal": {"primitive_cell_Å": ["5.1136 0.0000 -0.0068", "0.0000 5.1816 0.0000", "-0.8647 0.0000 5.2237"], "supercell_matrix": [[-1, 2, -1], [1, 2, 1], [2, -1, -1]], "nearest_image_Å": 12.4, "means_over_directions_in_r²SCAN": {"optical_permittivity": 4.55, "static_permittivity": 17.6, "mean_longitudinal_optical_phonon_meV": 83}, "masses_of_one_band_and_valley_in_HSE06": {"electron": {"density_of_states": 1.6, "harmonic_mean": 1.3}, "hole": {"density_of_states": 3.1, "harmonic_mean": 2.7}}}, "run_times": ["HSE06 relaxation and search for lower electronic states in our DFT code, 3 runs (144 atoms): 33 to 34 s each on one H100.", "HSE06 in our DFT code: both charges' relaxations, the points of both curves, and the searches for lower electronic states (144 atoms): 310 s on one H100.", "HSE06 relaxation of the perfect supercell, and band edges in the primitive cell, in our DFT code (144 atoms): 19 s on one H200.", "HSE06 electron–phonon couplings with the band edges in our DFT code (144 atoms): 122 s on one H100.", "DD-r²SCAN in our DFT code: both charges' relaxations, the points of both curves, and the searches for lower electronic states (144 atoms): 298 s on one H100.", "DD-r²SCAN relaxation of the perfect supercell, and band edges in the primitive cell, in our DFT code (144 atoms): 17 s on one H200.", "HISS in our DFT code: both charges' relaxations, the points of both curves, and the searches for lower electronic states (144 atoms): 289 s on one H100.", "HISS relaxation of the perfect supercell, and band edges in the primitive cell, in our DFT code (144 atoms): 49 s on one H200.", "r²SCAN in our DFT code: both charges' relaxations, the points of both curves, and the searches for lower electronic states (144 atoms): 1,489 s on 32 vCPUs (AMD EPYC 9755).", "r²SCAN relaxation of the perfect supercell, and band edges in the primitive cell, in our DFT code (144 atoms): 20 s on 32 vCPUs (AMD EPYC)."]}